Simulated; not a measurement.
{"formula": "Ba2NiPt3Sn4", "space_group": "P-4m2", "property": "plasma frequency and Fermi velocity", "method": {"name": "r²SCAN", "program": "The DFT code and BoltzTraP2 26.3.1", "known_error": "In our tests on 28 metals, its plasma frequencies missed the measured ones by 13% in the median and were mostly too high, most of all in the magnets Fe and FeSn, at 1.7 and 2.6 times the measured."}, "notes": ["BoltzTraP2 interpolated the bands from 228 irreducible k-points. The sums over the Fermi surface are at 300 K, without spin–orbit coupling. The plasma frequency is Drude's, unscreened. All electrons are taken to have one mean free path λ, which isn't calculated. Correlations that make electrons heavier are left out."], "values": {"plasma_frequency_eV": 4.01, "rms_fermi_velocity_1e5_m_per_s": 5.25, "resistivity_times_mean_free_path_1e-16_ohm_m2": 16.9, "lowest_plasma_frequency_eV": 2.86, "highest_plasma_frequency_eV": 4.47, "resistivity_times_mean_free_path_along_best_axis_1e-16_ohm_m2": 13.1, "resistivity_times_mean_free_path_along_worst_axis_1e-16_ohm_m2": 41.2}, "structure": {"cell": {"a": 4.729, "c": 10.661}, "sites": [["Ba", "2g", 0, 0.5, 0.2444], ["Ni", "1a", 0, 0, 0], ["Pt", "1b", 0.5, 0.5, 0], ["Pt", "2g", 0, 0.5, 0.6274], ["Sn", "1c", 0.5, 0.5, 0.5], ["Sn", "1d", 0, 0, 0.5], ["Sn", "2g", 0, 0.5, 0.8852]], "relaxed_in": "r²SCAN", "starting_structure": "a calculated one from the Alexandria database"}, "ground_state": {"method": "r²SCAN", "program": "dft", "energy_above_hull_meV_per_atom": 32, "magnetic_order": "none"}, "notes_on_the_results": {"notes": ["The plasma frequency is 4.47 eV in the ab plane and 2.86 along c, with a root mean square of 4.01. On their own k-mesh, these sums have 0.53 states per eV and atom at the Fermi level.", "The resistivity times λ is 13.1 × 10⁻¹⁶ Ω m² in the ab plane and 41.2 along c, with a harmonic mean of 16.9."]}, "run_times": {"this_property": ["r²SCAN single point with band energies (10 atoms, 196 k-points, bands at 40 k-points): 33 s on 4 vCPUs (Intel Xeon).", "r²SCAN single point with band energies, 4 runs (10 atoms, 196 k-points): from 17 s (bands at 228 k-points) to 37 s (bands at 320 k-points) on 16 vCPUs (AMD EPYC), summing to 1.8 min.", "BoltzTraP2, band interpolation and Boltzmann transport, 3 runs (10 atoms): from 4 s (7 bands, 40 irreducible k-points) to 8 s (8 bands, 228 irreducible k-points) on 4 vCPUs (Intel Xeon), summing to 18 s.", "Together these used 32 vCPU-minutes."]}}